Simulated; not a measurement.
{"property": "hyperfine couplings of a paramagnetic defect, as ESR and ENDOR would see them", "host": "silicon", "formula": "Si", "defect": "an interstitial Hf", "symbol": "Hf_i", "charge": 2, "spin_S": "1", "method": "Every coupling is calculated by DFT, and not measured, in the plane-wave PAW program VASP 6.6.1 (a patched build), with the tensors as in Szász, Hornos, Marsman and Gali (Phys. Rev. B 88, 075202). Each is under its method's name: the screened hybrid HSE06; DD-PBE0, an unscreened hybrid with a share of 1/ε∞ = 0.089 of exact exchange (with ε∞ from HSE06 in our DFT code); the meta-GGA r²SCAN; or the GGA PBEsol. With less exact exchange a trapped carrier tends to spread further. The cell has 216 sites, on r²SCAN's lattice from our DFT code, with the Γ point alone, a cutoff of 400 eV and the PAW files Hf_sv and Si_GW. The starting structure and the spin came from an earlier search over sites, shapes and spins, in r²SCAN and HSE06 in our DFT code. HSE06 relaxed it at that spin, aiming at forces under 0.05 eV/Å. Each method was then made self-consistent at that one structure and spin, from HSE06's orbitals. To show the one k-point's error, which is probably smaller in the hybrids, PBEsol was also run on a 2×2×2 Monkhorst–Pack mesh. It leaves out the frozen core's polarisation at Hf and Si. No quadrupole coupling is given for Hf, as the field gradient there depends too much on the PAW file or on spin–orbit coupling. No zero-field splitting is given, since this method can't give one for spins on heavier atoms or on separate anions. The calculation is scalar-relativistic, with no spin–orbit coupling, and so has no g shift and no orbital term. It has no vibrations either. Nuclear spins, moments and abundances are from EasySpin's table, after Stone (IAEA INDC(NDS)-0658 and 0650).", "lab_check": "Couplings of a host's own d metal, or of a guest like it, with spin in its d shell are hardly checked, and may be as poor as those of other transition metals. For transition-metal guests' own nuclei, the method missed its check against 28 measured couplings: HSE06's median error in a coupling's size was 39%, with 8 within 30%. DD-PBE0's was 39%, r²SCAN's 51% and PBEsol's 48%. Even the 16 d³ and d⁵ ions of V to Fe, which have little orbital moment, were all too small in size in HSE06, by 30 to 57%. The 5 d⁷ and d⁸ ions of Co, Ni and Cu, whose orbital term is left out, were all too large, by 15 to 216%. For nuclei other than transition-metal guests' own, the method passed its check against 73 measured couplings of 45 centres: HSE06's median error in a coupling's size was 7%, with 65 within 30%. DD-PBE0's was 7%, r²SCAN's 10% and PBEsol's 19%. HSE06's median error in 16 measured quadrupole couplings' sizes was 8%, and 58 of 71 centres had the point group of their source's model. Signs weren't checked, and many of the measured values were read from abstracts or from others' tables. Another 8 measured centres have no finished calculation.", "known_error": "In tests in HSE06 on a few centres, the largest coupling of the atom with the most spin changed by up to 7% in a cell twice as large (5 centres, in SiC, AlN, Si₃N₄ and HfO₂), by up to 3% with a higher cutoff and finer grids (9 centres), and by under 1% when relaxed further (10). In the first two of those tests, weaker couplings changed by up to 11% and 6%. All of those were at the Γ point. For five more centres in smaller cells of InGaZnO₄, In₂O₃ and ZnO, three of them at a mean-value point, the higher cutoff and finer grids changed none by over 4%. In narrower gaps the spin reaches further, and the errors are larger: for Se⁺ in Si, in PBEsol, 512 sites on a mesh changed the nearest Si's coupling by about 20%, and a weaker one by over a factor of two. Each PAW file was tested on a few small radicals or free ions, against all-electron X2C in PySCF in the same functional, with the coupling's operator by our own code. Each isotope below has VASP's error in a for the worst test with s-like spin, and for the worst with pure p or d spin, whose a comes from polarisation alone, where there was such a test. Those errors are percentages of the all-electron HSE06 value, and a positive one lies on the side away from zero. With p or d spin, much of r²SCAN's and PBEsol's difference from HSE06 in a is this error in the core's treatment, so b and the atoms' spins compare the functionals more fairly. The field gradients weren't tested in that way. Quadrupole couplings of B, Zn, Ga, Ge and In may be somewhat off. Searching 47 defects again, with three times the random moves, found a state that was over 0.1 eV lower at 5 of their 154 stable charges (3%), all in oxides.", "definitions": "Couplings are for H = S·A·I, with the state's whole spin S, and include the sign of the isotope's magnetic moment. The isotropic part a is the contact term. The axial part b is half of the dipolar principal value of largest size, so an axial tensor has a + 2b along its axis and a − b across it. At g = 2, 28.0 MHz splits a line by 1 mT. Vzz is the electric field gradient's principal value of largest size, and η is |Vxx − Vyy|/|Vzz|. In the methods other than HSE06, b and Vzz are from the principal values whose axes lie nearest to HSE06's. An atom's spin is the net spin, in electrons, of all the space that is nearer to it than to any other atom, so a vacancy's is shared among its neighbours. The parts by angular momentum are those within its PAW sphere, which misses much of a diffuse orbital and can take in some of a neighbour's. Places are in Å from the defect's middle. They and the axes are in the Cartesian frame of the primitive cell below. A small v is a vacancy.", "notes": ["Another state, with S = 0, was relaxed too, and in HSE06 lies 0.08 eV above this one, which is too close to tell which is the ground state.", "Spin lies in the d shell of Hf. Except in high-spin d⁵ and octahedral d³, the missing orbital term can change its couplings by up to a factor of three, or even their sign."], "structure_in_HSE06": {"in_words": "One Hf lies between the sites, with 10 Si at 2.52 to 2.85 Å.", "atoms_as_element_x_y_z_spin": ["Hf 0.00 0.00 0.00 0.60", "Si 1.40 1.48 -1.48 0.05", "Si -1.48 1.48 1.40 0.05", "Si -1.48 -1.40 -1.48 0.05", "Si 1.48 -1.47 1.47 0.08", "Si 0.02 -2.77 0.01 0.08", "Si 0.02 -0.02 2.77 0.08", "Si 2.78 -0.01 0.01 0.08", "Si -2.84 0.01 -0.01 0.12", "Si -0.01 2.85 -0.01 0.12", "Si -0.01 0.01 -2.85 0.12"]}, "spin_on_all_atoms_by_element": {"HSE06": {"Hf": 0.6, "Si": 1.4}, "DD-PBE0": {"Hf": 0.51, "Si": 1.49}, "r²SCAN": {"Hf": 0.54, "Si": 1.46}, "PBEsol": {"Hf": 0.36, "Si": 1.64}, "PBEsol on the mesh": {"Hf": 0.47, "Si": 1.53}}, "isotopes": {"¹⁷⁷Hf": {"I": "7/2", "γ/2π_MHz/T": 1.728, "Q_barn": 3.37, "natural_abundance_percent": 18.6, "tests_on_radicals": {"with pure d spin": "none", "with s-like spin": {"all_electron_a_in_HSE06_MHz": 511, "VASP's_error_percent": {"HSE06": 10, "r²SCAN": 10, "PBEsol": 12}}, "VASP's_error_in_b_in_HSE06_percent": -7}}, "²⁹Si": {"I": "1/2", "γ/2π_MHz/T": -8.465, "natural_abundance_percent": 4.6832, "tests_on_radicals": {"with s-like spin": {"all_electron_a_in_HSE06_MHz": -416, "VASP's_error_percent": {"HSE06": 1, "r²SCAN": -5, "PBEsol": 2}}, "with pure p spin": {"all_electron_a_in_HSE06_MHz": -145, "VASP's_error_percent": {"HSE06": 3, "r²SCAN": -15, "PBEsol": 8}}, "VASP's_error_in_b_in_HSE06_percent": -1}}}, "about_the_shells": "No symmetry was imposed on the runs. The approximate point group has those of the crystal's operations that keep the nearby atoms within 0.07 Å (0.2 Å in a flexible network, if its bonds match), and the main spins and their couplings within 15%, in HSE06 or on a mesh if one was run. Spins and tensors are averaged over it, since the supercell and its k-point often have less symmetry than the defect. Where they split like nuclei by more than that, the group found is too low. A shell is the nuclei of one element that lie about as far from the defect's middle and whose principal values match within about 5% of the largest, by symmetry or by chance. Its values are their mean, and its place, neighbours and axis are those of one of them. Only the defect's own atoms, those with the most spin and the most strongly coupled are given, and none that lies nearly as close to the defect's image in the next cell. The values are for one frozen structure, whose spin can be gathered on fewer atoms than ESR finds. A real centre that hops or tunnels between like distortions shows their average, and one on another of the host's sites may differ.", "approximate_point_group": "C3v", "shells": [{"nucleus": "¹⁷⁷Hf", "count": 1, "role": "the defect's own and the one with the most spin in HSE06", "place_Å": "0.00 0.00 0.00", "neighbours": "10 Si at 2.52 to 2.85 Å", "spin_on_each_atom": {"HSE06": 0.605, "DD-PBE0": 0.508, "r²SCAN": 0.541, "PBEsol": 0.359, "PBEsol on the mesh": 0.469}, "spin_in_its_sphere_in_HSE06": {"s": 0.003, "p": 0.005, "d": 0.453}, "axial_b_MHz": {"HSE06": -2.17, "DD-PBE0": -1.98, "r²SCAN": -1.43, "PBEsol": -1.42, "PBEsol on the mesh": -2.02}, "principal_values_in_HSE06_MHz": [-8.12, -1.6, -1.6], "axis_of_b_in_HSE06": "0.58 -0.58 0.58"}, {"nucleus": "²⁹Si", "count": 3, "place_Å": "-0.01 0.01 -2.85", "from_the_nearest_atom_with_the_most_spin_Å": 2.85, "neighbours": "4 Si at 2.34 to 2.45 Å and 1 Hf at 2.85 Å", "spin_on_each_atom": {"HSE06": 0.125, "DD-PBE0": 0.118, "r²SCAN": 0.125, "PBEsol": 0.099, "PBEsol on the mesh": 0.108}, "spin_in_its_sphere_in_HSE06": {"s": 0.002, "p": 0.039, "d": 0.001}, "isotropic_a_MHz": {"HSE06": -5.03, "DD-PBE0": -3.25, "r²SCAN": -8.31, "PBEsol": -3.11, "PBEsol on the mesh": -3.98}, "axial_b_MHz": {"HSE06": -6.6, "DD-PBE0": -6.15, "r²SCAN": -6.63, "PBEsol": -5.04, "PBEsol on the mesh": -5.41}, "principal_values_in_HSE06_MHz": [-18.2, 1.9, 1.23], "axis_of_b_in_HSE06": "0.71 0.71 0.00"}, {"nucleus": "²⁹Si", "count": 3, "place_Å": "-2.80 -2.80 -2.80", "from_the_nearest_atom_with_the_most_spin_Å": 4.85, "neighbours": "4 Si at 2.33 to 2.36 Å", "spin_on_each_atom": {"HSE06": 0.011, "DD-PBE0": 0.013, "r²SCAN": 0.011, "PBEsol": 0.014, "PBEsol on the mesh": 0.015}, "spin_in_its_sphere_in_HSE06": {"s": 0.002, "p": 0.002, "d": 0.001}, "isotropic_a_MHz": {"HSE06": -10.8, "DD-PBE0": -9.79, "r²SCAN": -10.4, "PBEsol": -7.57, "PBEsol on the mesh": -9.83}, "axial_b_MHz": {"HSE06": -0.57, "DD-PBE0": -0.61, "r²SCAN": -0.58, "PBEsol": -0.58, "PBEsol on the mesh": -0.57}, "principal_values_in_HSE06_MHz": [-11.9, -10.3, -10.1], "axis_of_b_in_HSE06": "0.58 0.58 0.58"}, {"nucleus": "²⁹Si", "count": 3, "place_Å": "-1.48 -1.40 -1.48", "from_the_nearest_atom_with_the_most_spin_Å": 2.52, "neighbours": "4 Si at 2.33 to 2.52 Å and 1 Hf at 2.52 Å", "spin_on_each_atom": {"HSE06": 0.048, "DD-PBE0": 0.051, "r²SCAN": 0.043, "PBEsol": 0.049, "PBEsol on the mesh": 0.059}, "spin_in_its_sphere_in_HSE06": {"s": 0.002, "p": -0.007, "d": 0.013}, "isotropic_a_MHz": {"PBEsol": -20.7, "PBEsol on the mesh": -16.4}, "axial_b_MHz": {"HSE06": -1.32, "DD-PBE0": -0.95, "r²SCAN": -1.48, "PBEsol": -0.41, "PBEsol on the mesh": -0.69}, "principal_values_in_HSE06_MHz": [-11.6, -7.74, -7.6], "axis_of_b_in_HSE06": "0.63 0.46 0.63"}, {"nucleus": "²⁹Si", "count": 6, "place_Å": "4.09 -1.37 -1.39", "from_the_nearest_atom_with_the_most_spin_Å": 4.53, "neighbours": "4 Si at 2.35 to 2.36 Å", "spin_on_each_atom": {"HSE06": 0.01, "DD-PBE0": 0.01, "r²SCAN": 0.009, "PBEsol": 0.011, "PBEsol on the mesh": 0.011}, "spin_in_its_sphere_in_HSE06": {"s": 0.002, "d": 0.001}, "isotropic_a_MHz": {"HSE06": -8.86, "DD-PBE0": -10.0, "r²SCAN": -9.42, "PBEsol": -11.0, "PBEsol on the mesh": -8.95}, "axial_b_MHz": {"HSE06": -0.25, "DD-PBE0": -0.22, "r²SCAN": -0.18, "PBEsol": -0.19, "PBEsol on the mesh": -0.29}, "principal_values_in_HSE06_MHz": [-9.36, -8.63, -8.59], "axis_of_b_in_HSE06": "0.76 -0.41 -0.51"}, {"nucleus": "²⁹Si", "count": 3, "place_Å": "4.11 -4.11 1.34", "from_the_nearest_atom_with_the_most_spin_Å": 5.96, "neighbours": "4 Si at 2.35 to 2.36 Å", "spin_on_each_atom": {"HSE06": 0.006, "DD-PBE0": 0.006, "r²SCAN": 0.007, "PBEsol": 0.008, "PBEsol on the mesh": 0.007}, "spin_in_its_sphere_in_HSE06": {"s": 0.001, "p": 0.002}, "isotropic_a_MHz": {"HSE06": -6.46, "DD-PBE0": -6.98, "r²SCAN": -7.19, "PBEsol": -7.67, "PBEsol on the mesh": -7.66}, "axial_b_MHz": {"HSE06": -0.29, "DD-PBE0": -0.31, "r²SCAN": -0.34, "PBEsol": -0.35, "PBEsol on the mesh": -0.3}, "principal_values_in_HSE06_MHz": [-7.05, -6.2, -6.13], "axis_of_b_in_HSE06": "0.62 -0.62 -0.49"}, {"nucleus": "²⁹Si", "count": 1, "place_Å": "1.48 -1.47 1.47", "from_the_nearest_atom_with_the_most_spin_Å": 2.56, "neighbours": "4 Si at 2.33 to 2.44 Å and 1 Hf at 2.56 Å", "spin_on_each_atom": {"HSE06": 0.081, "DD-PBE0": 0.076, "r²SCAN": 0.076, "PBEsol": 0.066, "PBEsol on the mesh": 0.079}, "spin_in_its_sphere_in_HSE06": {"s": -0.001, "p": 0.012, "d": 0.007}, "isotropic_a_MHz": {"HSE06": 4.74, "DD-PBE0": 4.52, "r²SCAN": 6.16, "PBEsol": 1.78, "PBEsol on the mesh": 2.49}, "axial_b_MHz": {"HSE06": 1.06, "DD-PBE0": 1.05, "r²SCAN": 0.93, "PBEsol": 0.97, "PBEsol on the mesh": 1.13}, "principal_values_in_HSE06_MHz": [6.86, 3.68, 3.68], "axis_of_b_in_HSE06": "0.58 -0.58 0.58"}, {"nucleus": "²⁹Si", "count": 3, "place_Å": "2.78 -0.01 0.01", "from_the_nearest_atom_with_the_most_spin_Å": 2.78, "neighbours": "4 Si at 2.35 to 2.52 Å and 1 Hf at 2.78 Å", "spin_on_each_atom": {"HSE06": 0.081, "DD-PBE0": 0.079, "r²SCAN": 0.082, "PBEsol": 0.071, "PBEsol on the mesh": 0.076}, "spin_in_its_sphere_in_HSE06": {"p": 0.012, "d": 0.005}, "isotropic_a_MHz": {"HSE06": 3.77, "DD-PBE0": 3.06, "r²SCAN": 1.96, "PBEsol": 1.21, "PBEsol on the mesh": 1.23}, "axial_b_MHz": {"HSE06": -2.28, "DD-PBE0": -2.16, "r²SCAN": -2.43, "PBEsol": -1.75, "PBEsol on the mesh": -2.07}, "principal_values_in_HSE06_MHz": [6.41, 5.69, -0.8], "axis_of_b_in_HSE06": "0.37 -0.66 0.66"}], "agreement_between_methods": {"about": "Each is against HSE06. The overlap is 1 − Σ|s − s′|/Σ(|s| + |s′|) over all atoms, and is 1 where their spins are the same. The counts and the mean are over the shells above that have a principal value of 5 MHz or more in HSE06, and the mean is of the changes' sizes, in the principal value whose axis lies nearest to that of HSE06's largest.", "DD-PBE0": {"overlap_of_the_atoms'_spins": 0.94, "shells_with_the_same_sign_of_a": "7 of 8", "same_strongest_shell": false, "mean_change_in_the_largest_principal_value_percent": 21}, "r²SCAN": {"overlap_of_the_atoms'_spins": 0.95, "shells_with_the_same_sign_of_a": "7 of 8", "same_strongest_shell": true, "mean_change_in_the_largest_principal_value_percent": 33}, "PBEsol": {"overlap_of_the_atoms'_spins": 0.82, "shells_with_the_same_sign_of_a": "8 of 8", "same_strongest_shell": false, "mean_change_in_the_largest_principal_value_percent": 41}}, "host_crystal": {"space_group": "Fd-3m", "primitive_cell_Å": ["0.0000 2.7221 -2.7221", "-2.7221 -2.7221 0.0000", "0.0000 2.7221 2.7221"], "supercell_matrix": [[-3, -6, -3], [-3, 0, 3], [-3, 0, -3]], "nearest_image_Å": 16.3}, "run_times": ["a rough start in PBEsol or PBEsol+U, an HSE06 relaxation, and the couplings in HSE06 and then in the three other methods, and in PBEsol on a mesh, in VASP (217 atoms): 4,955 s on 32 vCPUs (Intel Xeon).", "a rough start in PBEsol or PBEsol+U and an HSE06 relaxation of the other state, in VASP (217 atoms): 2,389 s on 32 vCPUs (Intel Xeon)."]}